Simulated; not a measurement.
{"material": "amorphous Hf₀.₉Nd₀.₁O₁.₉₅ on 4H-SiC", "family": "amorphous insulators on GaN and silicon carbide", "design": {"channel": "4H-SiC", "host": "Hf", "guest": "Nd", "share": 0.1, "nitrogen": 0}, "what": "one cell of amorphous Hf₀.₉Nd₀.₁O₁.₉₅", "formula": "Hf32Nd4O70", "method": "Quenched from the melt with the learned potential PET-MAD, which also gave the vibrations, and relaxed with its cell in r²SCAN (our DFT code). The gap with vibrations is from one snapshot, so its difference from the gap at rest is noisy. A gap is at Γ. It passes over one filled level for every 20 anions, and up to as many empty ones that are spread over fewer than ten atoms. The optical permittivity is from r²SCAN in VASP.", "check_against_measurements": {"summary": "Barriers for holes were compared with 18 photoemission values from three groups, mostly of simple oxides on GaN. A change of insulator within one group's values was 0.63 eV off, against 1.03 eV for predicting no change, but among the metal oxides alone it was hardly better than predicting no change. Barriers for electrons failed the same check (1.6 eV off, no better than no change), and oxynitrides, the interface's own dipole and the other properties are unchecked.", "properties": {"barrier for holes": {"bar": "missed, with an error in a change of 0.63 eV, where 0.5 was allowed and predicting no change gives 1.03", "least_change_taken_as_resolved": "0.65 eV"}}, "failed": {"barrier for electrons": "an error in a change of 1.63 eV, against a bar of 0.50 and 1.60 for predicting no change"}}, "known_limit": "Against 12 measured cases on GaN and SiC, ten of this method's conduction edges were within about 0.8 eV, as often high as low. MgO's was about 3 eV too low, and that of an oxide of Al and Ti 1.5 eV too high. So a change in the barrier for electrons between insulators was no better than predicting none. Where our DFT code holds a lanthanide's 4f shell in the core, it uses pslibrary's PAW files with an added f projector. That projector was set by agreement with VASP, so a repeat in VASP isn't wholly independent.", "caveats": ["The learned potential treated Nd as La. DFT has Nd with its 4f shell in the core, so the edges leave out any 4f levels.", "By our own rule, a cell is partly crystallised if its cations' strongest Bragg peak is over half a perfect crystal's. Glassy ones have 0.15 to 0.4 of it, and some lie between.", "The hybrid's gaps of these glasses can miss those of real films by about 2 eV either way. Silica's is 9.9 eV against a measured 8.9 (Afanas'ev and Stesmans, 2000), and MgO's barriers on GaN are 2.3 eV for holes and 0.1 for electrons, against a measured 1.2 and 2.8 (Supardan and colleagues, 2019)."], "quench_ps": 13.8, "partly_crystallised": false, "density_g_cm3": 8.664, "optical_permittivity_zz": 4.034, "gap_ev": {"r2scan": 4.655, "hse06": 5.716, "dielectric_dependent_pbe0": 6.446, "dielectric_dependent_pbe0_with_vibrations": 6.145}, "cations": {"Hf": {"anions_around": 6.25, "median_bond_angstrom": 2.088}, "Nd": {"anions_around": 7.75, "median_bond_angstrom": 2.449}}, "largest_force_left_ev_angstrom": 0.05, "structure_from_learned_potential": {"lattice_angstrom": [[11.268, 0.0, 0.0], [0.0, 11.268, 0.0], [0.0, 0.0, 11.268]], "sites_fractional": [["O", 0.4579, 0.3874, 0.9009], ["O", 0.2525, 0.3428, 0.9751], ["O", 0.2106, 0.1036, 0.6302], ["O", 0.2139, 0.8292, 0.996], ["O", 0.8216, 0.9014, 0.406], ["O", 0.2924, 0.0546, 0.9531], ["Nd", 0.1002, 0.518, 0.4096], ["Nd", 0.8526, 0.1953, 0.9224], ["Hf", 0.0481, 0.084, 0.6876], ["O", 0.5473, 0.8673, 0.3543], ["Hf", 0.5765, 0.294, 0.7687], ["O", 0.0316, 0.2238, 0.8023], ["O", 0.797, 0.8443, 0.6364], ["Hf", 0.2143, 0.6835, 0.1493], ["Hf", 0.3546, 0.1758, 0.2866], ["O", 0.505, 0.6328, 0.2879], ["Hf", 0.3661, 0.0307, 0.6069], ["O", 0.4166, 0.221, 0.1103], ["O", 0.6057, 0.5534, 0.9764], ["O", 0.5485, 0.0327, 0.5861], ["Hf", 0.9103, 0.0618, 0.446], ["Hf", 0.4931, 0.7742, 0.7678], ["Hf", 0.5821, 0.1654, 0.4583], ["O", 0.6841, 0.4348, 0.705], ["O", 0.0829, 0.9445, 0.8002], ["O", 0.7098, 0.99, 0.171], ["Hf", 0.5928, 0.1129, 0.1056], ["O", 0.7434, 0.1088, 0.5088], ["O", 0.5583, 0.2903, 0.5808], ["O", 0.9031, 0.2178, 0.3323], ["Hf", 0.539, 0.4566, 0.3141], ["O", 0.2496, 0.368, 0.7272], ["O", 0.8558, 0.6682, 0.7962], ["O", 0.0085, 0.9579, 0.5575], ["Nd", 0.8123, 0.3439, 0.5615], ["O", 0.5334, 0.1296, 0.2882], ["Hf", 0.8168, 0.6184, 0.1815], ["O", 0.0534, 0.6781, 0.0512], ["O", 0.7108, 0.1831, 0.7384], ["Hf", 0.3197, 0.4984, 0.8468], ["O", 0.416, 0.1985, 0.7399], ["O", 0.2909, 0.0198, 0.2333], ["O", 0.2372, 0.4076, 0.4904], ["Hf", 0.6663, 0.8857, 0.9832], ["Hf", 0.9187, 0.8429, 0.7755], ["Hf", 0.2937, 0.4002, 0.1381], ["Hf", 0.3661, 0.3488, 0.5837], ["O", 0.5132, 0.7684, 0.9447], ["O", 0.6903, 0.262, 0.1265], ["O", 0.3746, 0.7734, 0.1529], ["Hf", 0.7028, 0.8549, 0.2786], ["O", 0.7127, 0.0545, 0.9676], ["Hf", 0.7384, 0.5384, 0.8516], ["Hf", 0.4273, 0.7543, 0.4089], ["O", 0.3325, 0.9007, 0.4872], ["O", 0.1375, 0.5134, 0.8496], ["O", 0.6612, 0.7486, 0.122], ["O", 0.4793, 0.4852, 0.4774], ["O", 0.7469, 0.5774, 0.5389], ["O", 0.9086, 0.4912, 0.2716], ["O", 0.9966, 0.432, 0.5849], ["O", 0.9192, 0.4447, 0.8272], ["Hf", 0.5014, 0.6538, 0.0932], ["Hf", 0.5861, 0.3806, 0.0313], ["O", 0.8788, 0.7932, 0.1865], ["O", 0.9545, 0.1856, 0.5712], ["O", 0.3329, 0.6783, 0.7958], ["O", 0.8415, 0.5714, 0.0102], ["O", 0.0012, 0.7004, 0.4702], ["O", 0.6169, 0.6474, 0.7605], ["Hf", 0.8131, 0.3405, 0.2362], ["Nd", 0.1379, 0.8674, 0.4085], ["O", 0.6753, 0.3281, 0.375], ["O", 0.387, 0.1726, 0.4719], ["O", 0.8729, 0.0229, 0.761], ["O", 0.9303, 0.278, 0.1109], ["O", 0.688, 0.4813, 0.1911], ["O", 0.493, 0.7186, 0.5756], ["Hf", 0.5819, 0.5579, 0.6061], ["O", 0.6239, 0.9056, 0.799], ["O", 0.3587, 0.9054, 0.7403], ["Hf", 0.2151, 0.8252, 0.8239], ["O", 0.7105, 0.3607, 0.9063], ["Hf", 0.332, 0.9412, 0.0845], ["O", 0.4443, 0.4687, 0.7], ["O", 0.7513, 0.6874, 0.34], ["O", 0.5473, 0.2006, 0.9398], ["O", 0.319, 0.5777, 0.0256], ["O", 0.2585, 0.6962, 0.3531], ["Hf", 0.7093, 0.0127, 0.6784], ["Hf", 0.9908, 0.6, 0.9014], ["Hf", 0.0681, 0.3847, 0.7385], ["Hf", 0.0382, 0.1645, 0.2004], ["O", 0.0459, 0.0418, 0.3306], ["Hf", 0.363, 0.2095, 0.9211], ["O", 0.5059, 0.964, 0.056], ["O", 0.1259, 0.8317, 0.2055], ["O", 0.3919, 0.3539, 0.3009], ["O", 0.194, 0.2537, 0.2167], ["O", 0.8608, 0.8518, 0.9457], ["O", 0.0673, 0.7292, 0.7921], ["Hf", 0.9971, 0.8601, 0.0827], ["O", 0.4674, 0.4693, 0.1392], ["Hf", 0.833, 0.7301, 0.4951], ["O", 0.0091, 0.0394, 0.0795], ["O", 0.1813, 0.5156, 0.2089]]}, "structure_after_r2scan": {"lattice_angstrom": [[11.139, -0.115, 0.061], [-0.115, 11.227, -0.025], [0.061, -0.025, 11.355]], "sites_fractional": [["O", 0.4558, 0.381, 0.8993], ["O", 0.2489, 0.3381, 0.9776], ["O", 0.2145, 0.1137, 0.6283], ["O", 0.2034, 0.8254, 0.9908], ["O", 0.8124, 0.906, 0.408], ["O", 0.2815, 0.0529, 0.9683], ["Nd", 0.0983, 0.5276, 0.4114], ["Nd", 0.8552, 0.2012, 0.9155], ["Hf", 0.0485, 0.0846, 0.6794], ["O", 0.5422, 0.8667, 0.3577], ["Hf", 0.5763, 0.2873, 0.7698], ["O", 0.0296, 0.2244, 0.7946], ["O", 0.8037, 0.8427, 0.6358], ["Hf", 0.2108, 0.675, 0.1484], ["Hf", 0.3565, 0.1781, 0.2897], ["O", 0.5023, 0.6355, 0.2911], ["Hf", 0.3673, 0.0317, 0.6139], ["O", 0.417, 0.2286, 0.1116], ["O", 0.6012, 0.5494, 0.976], ["O", 0.5502, 0.0334, 0.5853], ["Hf", 0.9123, 0.0667, 0.4381], ["Hf", 0.4981, 0.7758, 0.7727], ["Hf", 0.5832, 0.1674, 0.4576], ["O", 0.6841, 0.4339, 0.7058], ["O", 0.0875, 0.9377, 0.7801], ["O", 0.7032, 0.9809, 0.1648], ["Hf", 0.5908, 0.1113, 0.1055], ["O", 0.746, 0.1154, 0.5063], ["O", 0.5598, 0.2886, 0.5839], ["O", 0.9059, 0.2215, 0.3257], ["Hf", 0.5417, 0.4619, 0.3152], ["O", 0.2488, 0.3624, 0.7279], ["O", 0.8547, 0.6654, 0.803], ["O", 0.0153, 0.966, 0.5414], ["Nd", 0.8072, 0.3408, 0.5619], ["O", 0.5343, 0.1306, 0.2882], ["Hf", 0.8305, 0.6227, 0.179], ["O", 0.0425, 0.6685, 0.0638], ["O", 0.7175, 0.1842, 0.7356], ["Hf", 0.3194, 0.493, 0.847], ["O", 0.4164, 0.1864, 0.746], ["O", 0.2939, 0.0168, 0.2469], ["O", 0.2369, 0.42, 0.4973], ["Hf", 0.6707, 0.8883, 0.9883], ["Hf", 0.9189, 0.8395, 0.7789], ["Hf", 0.293, 0.3976, 0.1392], ["Hf", 0.363, 0.3504, 0.5814], ["O", 0.5212, 0.7685, 0.9469], ["O", 0.6833, 0.266, 0.133], ["O", 0.372, 0.7677, 0.1453], ["Hf", 0.699, 0.8514, 0.28], ["O", 0.7156, 0.0602, 0.9711], ["Hf", 0.7349, 0.535, 0.853], ["Hf", 0.4231, 0.753, 0.4182], ["O", 0.3268, 0.898, 0.4952], ["O", 0.1369, 0.5097, 0.8467], ["O", 0.6657, 0.7466, 0.1227], ["O", 0.4836, 0.4843, 0.4795], ["O", 0.749, 0.5805, 0.538], ["O", 0.9175, 0.4956, 0.271], ["O", 0.9923, 0.4376, 0.5798], ["O", 0.9174, 0.4401, 0.8253], ["Hf", 0.5053, 0.6534, 0.0944], ["Hf", 0.5803, 0.3753, 0.032], ["O", 0.8848, 0.8025, 0.1892], ["O", 0.9566, 0.1892, 0.566], ["O", 0.335, 0.6769, 0.8008], ["O", 0.8373, 0.5634, 0.0106], ["O", 0.0057, 0.7098, 0.4618], ["O", 0.6172, 0.6465, 0.763], ["Hf", 0.8139, 0.3456, 0.2346], ["Nd", 0.1429, 0.8766, 0.3973], ["O", 0.6809, 0.3311, 0.379], ["O", 0.3874, 0.1749, 0.4724], ["O", 0.8762, 0.0218, 0.762], ["O", 0.9257, 0.2803, 0.1042], ["O", 0.6929, 0.4879, 0.1953], ["O", 0.4946, 0.719, 0.5803], ["Hf", 0.5838, 0.5588, 0.609], ["O", 0.6305, 0.9092, 0.7995], ["O", 0.364, 0.9067, 0.7444], ["Hf", 0.2167, 0.8207, 0.8216], ["O", 0.7077, 0.3556, 0.9068], ["Hf", 0.32, 0.9359, 0.0947], ["O", 0.443, 0.4679, 0.7006], ["O", 0.7553, 0.6875, 0.3367], ["O", 0.5442, 0.1954, 0.9415], ["O", 0.313, 0.5702, 0.0275], ["O", 0.2533, 0.6979, 0.355], ["Hf", 0.7141, 0.0121, 0.6748], ["Hf", 0.9897, 0.5929, 0.9052], ["Hf", 0.0663, 0.3857, 0.7298], ["Hf", 0.0339, 0.1674, 0.1917], ["O", 0.0368, 0.0364, 0.3122], ["Hf", 0.3582, 0.2037, 0.925], ["O", 0.4957, 0.9649, 0.0578], ["O", 0.14, 0.839, 0.1954], ["O", 0.3919, 0.3566, 0.305], ["O", 0.1939, 0.2496, 0.2165], ["O", 0.8623, 0.8529, 0.9486], ["O", 0.0658, 0.7236, 0.7992], ["Hf", 0.0031, 0.8654, 0.0802], ["O", 0.4682, 0.4705, 0.1416], ["Hf", 0.8358, 0.7338, 0.4905], ["O", 0.0096, 0.0434, 0.0683], ["O", 0.1814, 0.5106, 0.217]]}, "run_times": ["r²SCAN and HSE06 on the channel's crystal in our DFT code (8 atoms): 8 s on 16 vCPUs (Intel Xeon).", "melt, quench and vibrations of the glass with PET-MAD, 6 runs (106 atoms): 1,720 to 1,969 s each on 4 vCPUs (AMD EPYC).", "r²SCAN relaxation of the glass in our DFT code, 6 runs (106 atoms): 198 to 349 s each on 16 vCPUs (AMD EPYC, Intel Xeon).", "levels of the glass in our DFT code, once with HSE06 and twice with dielectric-dependent PBE0, 6 runs (106 atoms): 651 to 879 s each on 16 vCPUs (AMD EPYC, Intel Xeon).", "melt and quench of the insulator on the channel with PET-MAD, 10 runs (286 atoms): 740 to 1,681 s each on 16 vCPUs (AMD EPYC, Intel Xeon).", "r²SCAN relaxation of the stack in our DFT code, 10 runs (382 atoms): 349 to 724 s each on 16 vCPUs (AMD EPYC, Intel Xeon)."]}